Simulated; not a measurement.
{"property": "binding energies and charge levels of a defect pair", "host": "zircon, ZrSiO₄", "formula": "ZrSiO4", "space_group": "I4_1/amd", "defect": "Y on a site of Zr next to an interstitial H", "symbol": "Y_Zr–H_i", "method": "The defects' values and the gaps are calculated by DFT, and not measured. The main ones are the hybrid HSE06's, with PBE0's and r²SCAN's beside them where those were obtained. The program is the DFT code, a plane-wave PAW code, at 420 eV, with one mean-value k-point in each supercell. In every functional the cell is held at r²SCAN's lattice, and the host's sites and the distances between them are r²SCAN's. At each charge r²SCAN relaxed many starts in the small cell (sites, bonds made or broken, spins and random moves), and the best of those in the main cell. HSE06 then relaxed the best few at the charges that might be stable, with further starts where a carrier might settle on one atom. PBE0, whose gap is wider, relaxed HSE06's lowest states again. Charged cells have Kumagai and Oba's correction (Phys. Rev. B 89, 195205), by our own code, with the static permittivity. Band edges are the perfect crystal's in the same functional, a hybrid's from a coarse mesh plus r²SCAN's change to a fine one, and they aren't shifted to the measured gap. As a check of the size, r²SCAN's lowest structures were relaxed again in the large cell. There is no spin–orbit coupling, dispersion term or vibrational energy. Each run's spin is collinear and fixed. Open shells with no net spin were tried only on dangling bonds in a covalent crystal, or where some moments had turned over by themselves. Holes on separate anions were mostly tried only with parallel spins, so their net spin is undecided.", "known_error": "Against 60 measured levels of pairs, most of them in Si and none a deep one in an oxide, this method's HSE06 missed by 0.09 eV on average and by at most 0.42, so close levels or spins may be in the wrong order, and 14 of the 60 came out metastable or at or beyond a band's edge. Against 18 measured binding energies HSE06 missed by 0.21 eV on average and by at most 0.74, nearly always binding too strongly. Other functionals' values weren't checked against measurements. Levels in wide-gap oxides and nitrides are probably less sure, since they move with the share of exact exchange. The large cell moved about 95% of r²SCAN's levels and bindings by 0.09 eV or less, though it tends to move a layered host's further. Searching 61 defects again, with three times the random moves, found a lower state in HSE06 for 5 of them, by 0.2 to 0.5 eV, and at 7 of 183 stable charges.", "definitions": "The two parts are nearest neighbours of their kinds of site, and an interstitial lies beside its partner or on an atom beside it. A binding energy is the separate parts' energy less the pair's, so it's positive where they attract. At a fixed charge the parts share it in the cheapest way that their counted states allow, which may leave a hole (h⁺) or an electron (e⁻) to the crystal. At a given Fermi level each has its own stable charge, and electrons come and go at that level. A neutral defect is the lowest of its neutral state and its charged ones with their carriers given to the crystal, at the band's edge or self-trapped. Each charge has the lowest sites, shape and spin that were found for it, so a level may join states on unlike sites. Levels are thermodynamic. Stable charges, structures and unlabelled values are HSE06's. A level at or just beyond an edge is of a localised state, and may lie inside the real gap, above all where HSE06's is too narrow. Another functional's values are for the same charges, from its own valence band, and may lie outside its own gap. They're left out where no such state was obtained in it, or its lowest isn't counted. A state isn't counted if a carrier has over 30% of its weight spread on the far half of the atoms, so shallow, hydrogen-like levels are missing, and such a donor or acceptor shows as charged across the gap. Nor is one in which the host breaks down at an extreme charge, by joining its anions with more holes than the parts bring or by further atoms leaving their sites, though most that have a milder charge's shape do count, as do most pairs with v_O at +2. Such states weren't searched in full. A state's energy is its cell's less the perfect cell's, with its electrons exchanged at the valence band's top and no reservoir for its atoms. Its nearest atoms are in Å from its middle. An atom's moment is the spin in its share of the cell, which can be a neighbour's dangling bond's. A small v is a vacancy.", "notes_with_values_in_HSE06_unless_they_name_another_method": ["Some of these results are doubtful; see the notes after them."], "band_gap_eV": {"HSE06": 6.45, "PBE0": 7.23, "r2SCAN": 5.24}, "binding_energies": {"at_fixed_charge": [{"reaction": "Y_Zr(-1) + H_i(+1) → Y_Zr–H_i(0)", "binding_eV": {"HSE06": 0.46, "PBE0": 0.46, "r2SCAN": 0.46, "r2SCAN_in_the_large_cell": 0.47}}, {"reaction": "Y_Zr(-1) + H_i(-1) → Y_Zr–H_i(-2)", "binding_eV": {"HSE06": -0.23, "PBE0": -0.23, "r2SCAN": -0.22, "r2SCAN_in_the_large_cell": -0.22}}], "by_fermi_level_in_HSE06": [{"fermi_level": "the valence band's top", "reaction": "Y_Zr(+1) + H_i(+1) + 2 e⁻ → Y_Zr–H_i(0)", "binding_eV": {"HSE06": 0.14}}, {"fermi_level": "mid-gap", "reaction": "Y_Zr(-1) + H_i(+1) → Y_Zr–H_i(0)", "binding_eV": {"HSE06": 0.46}}, {"fermi_level": "the host's own trapped electron's", "reaction": "Y_Zr(-1) + H_i(-1) → Y_Zr–H_i(-2)", "binding_eV": {"HSE06": -0.23}}], "between_neutral_defects_in_HSE06": {"binding_eV": {"HSE06": 5.99}, "with_their_carriers_in_the_crystal": []}}, "stable_charges_in_HSE06": [0, -2], "charge_transition_levels": [{"transition": "(0/-2)", "above_valence_band_eV": {"HSE06": 5.07, "PBE0": 5.47, "r2SCAN": 4.19, "r2SCAN_in_the_large_cell": 4.2}, "below_conduction_band_in_HSE06_eV": 1.38}], "levels_of_metastable_charges_between": [{"transition": "(0/-1)", "above_valence_band_eV": {"HSE06": 6.04, "r2SCAN": 5.25}, "below_conduction_band_in_HSE06_eV": 0.41}, {"transition": "(-1/-2)", "above_valence_band_eV": {"HSE06": 4.1, "r2SCAN": 3.14}, "below_conduction_band_in_HSE06_eV": 2.35}], "parts_alone": {"Y_Zr": {"stable_charges_in_HSE06": [1, 0, -1], "charge_transition_levels": [{"transition": "(+1/0)", "above_valence_band_eV": {"HSE06": 0.04, "PBE0": 0.41}, "below_conduction_band_in_HSE06_eV": 6.41}, {"transition": "(0/-1)", "above_valence_band_eV": {"HSE06": 0.29, "PBE0": 0.66}, "below_conduction_band_in_HSE06_eV": 6.17}]}, "H_i": {"stable_charges_in_HSE06": [1, -1], "charge_transition_levels": [{"transition": "(+1/-1)", "above_valence_band_eV": {"HSE06": 4.72, "PBE0": 5.12, "r2SCAN": 3.85, "r2SCAN_in_the_large_cell": 3.85}, "below_conduction_band_in_HSE06_eV": 1.73}], "levels_of_metastable_charges_between": [{"transition": "(+1/0)", "above_valence_band_eV": {"HSE06": 5.81, "r2SCAN": 5.03}, "below_conduction_band_in_HSE06_eV": 0.64}, {"transition": "(0/-1)", "above_valence_band_eV": {"HSE06": 3.63, "r2SCAN": 2.67}, "below_conduction_band_in_HSE06_eV": 2.82}]}}, "states": [{"method": "HSE06", "charge": 2, "stable_for_fermi_levels_eV": null, "net_spin_μB": 2, "structure": "One Y lies on an 8-fold site of Zr, with 8 O at 2.18 to 2.57 Å. One H lies between the sites, with 1 O at 0.99 Å. Those two atoms are 2.88 Å apart. Its largest moments, in μB, are 0.74 on O, 0.51 on O and 0.38 on O.", "energy_eV": {"HSE06": 319.675}, "of_which_Kumagai_Oba_correction_eV": 0.464}, {"method": "HSE06", "charge": 1, "stable_for_fermi_levels_eV": null, "net_spin_μB": 1, "structure": "One Y lies on an 8-fold site of Zr, with 8 O at 2.20 to 2.48 Å. One H lies between the sites, with 1 O at 0.99 Å. Those two atoms are 2.92 Å apart. Its largest moments, in μB, are 0.72 on O.", "energy_eV": {"HSE06": 319.488}, "of_which_Kumagai_Oba_correction_eV": 0.126}, {"method": "HSE06", "charge": 0, "stable_for_fermi_levels_eV": [0.0, 5.07], "net_spin_μB": 0, "structure": "One Y lies on an 8-fold site of Zr, with 8 O at 2.21 to 2.53 Å. One H lies between the sites, with 1 O at 0.99 Å. Those two atoms are 2.93 Å apart.", "energy_eV": {"HSE06": 319.491}, "of_which_Kumagai_Oba_correction_eV": 0, "nearest_atoms": ["Y 0.65 -0.69 1.12", "H -0.65 0.69 -1.12", "O 0.33 0.57 -1.05", "O -2.54 0.56 -1.50", "Si 0.63 -0.79 -2.03", "O 0.65 -2.87 1.46", "O 2.82 -0.61 0.64", "O -1.54 -0.68 0.67", "O 0.66 1.56 1.39", "O 1.91 -0.65 3.07", "O -0.61 -0.65 3.08", "O -0.58 2.72 -2.35", "O 0.69 -1.93 -0.92", "O -1.44 2.68 -0.03", "O -0.58 -0.77 -3.08", "Si -2.72 -0.67 -0.43", "Zr 0.67 2.80 -0.42", "Zr -2.68 2.69 -1.94", "Si 0.65 -0.65 4.09"]}, {"method": "HSE06", "charge": -1, "stable_for_fermi_levels_eV": null, "net_spin_μB": 1, "structure": "One Y lies on an 8-fold site of Zr, with 8 O at 2.22 to 2.50 Å. One H lies between the sites, with 1 O at 0.98 Å. Those two atoms are 2.93 Å apart. Its largest moments, in μB, are 0.71 on Zr.", "energy_eV": {"HSE06": 325.528}, "of_which_Kumagai_Oba_correction_eV": 0.104}, {"method": "HSE06", "charge": -2, "stable_for_fermi_levels_eV": [5.07, 6.45], "net_spin_μB": 0, "structure": "One Y lies on an 8-fold site of Zr, with 8 O at 2.23 to 2.41 Å and 1 H at 2.74 Å. One H lies between the sites, with 2 Si at 1.62 to 1.69 Å. Those two atoms are 2.74 Å apart.", "energy_eV": {"HSE06": 329.626}, "of_which_Kumagai_Oba_correction_eV": 0.457, "nearest_atoms": ["Y 0.00 0.81 -1.10", "H 0.00 -0.81 1.10", "Si 0.00 0.62 1.86", "Si 0.00 -2.37 0.45", "O 0.00 -1.40 -0.87", "O 0.00 -0.43 3.16", "O -1.31 0.95 0.92", "O 1.31 0.95 0.92", "O -1.24 -2.62 1.52", "O 1.24 -2.62 1.52", "O 0.00 3.01 -0.72", "O -2.20 0.81 -1.50", "O 2.20 0.80 -1.50", "O 0.00 2.07 -3.11", "O 0.00 -0.46 -3.15", "Zr 0.00 -2.53 3.43"], "next_state_found": {"method": "HSE06", "higher_by_eV": {"HSE06": 0.28}, "net_spin_μB": 0, "structure": "One H lies between the sites, with 2 Si at 1.54 to 1.70 Å. One Y lies on an 8-fold site of Zr, with 8 O at 2.23 to 2.39 Å. Those two atoms are 4.18 Å apart."}}], "search": {"charges_tried": [-4, -3, -2, -1, 0, 1, 2], "r2SCAN_relaxations_in_the_small_cell": 350, "r2SCAN_relaxations_in_the_main_cell": 23, "HSE06_relaxations": 21}, "host_crystal": {"lattice": "relaxed in r²SCAN", "primitive_cell_Å": ["3.3118 3.3118 2.9941", "-3.3118 -3.3118 2.9941", "3.3118 -3.3118 -2.9941"], "atoms_Å": ["Zr 0.0000 -1.6559 0.7485", "Zr 3.3118 -1.6559 2.2456", "Si 3.3118 -1.6559 -0.7485", "Si 0.0000 -1.6559 3.7426", "O 3.3118 -2.8747 -1.8211", "O 0.0000 -0.4371 4.8152", "O 1.2188 -1.6559 2.6700", "O 2.0930 -1.6559 0.3241", "O 0.0000 -3.7489 1.1729", "O 3.3118 0.4371 1.8211", "O -1.2188 -1.6559 2.6700", "O 4.5306 -1.6559 0.3241"], "static_permittivity_in_r2SCAN_xx_yy_zz": [12.6, 12.6, 11.9], "supercells": {"small": {"atoms": 96, "nearest_image_Å": 11.1}, "main": {"atoms": 180, "nearest_image_Å": 13.8, "matrix": [[-3, -2, -2], [2, 0, -1], [0, -1, 2]], "k_point": [0.23, -0.23, -0.25]}, "large": {"atoms": 360, "nearest_image_Å": 16}}}, "notes_on_the_results": {"notes_with_values_in_HSE06_unless_they_name_another_method": ["In HSE06 the host traps an electron by itself, 0.09 eV from the band's edge, so a further one that a defect holds no more than 0.05 eV deeper isn't counted."]}, "run_times": ["search of many r²SCAN relaxations, four at a time, in the small cell, 10 runs (96 to 97 atoms): 989 to 1,652 s each on 16 vCPUs (AMD EPYC).", "r²SCAN relaxation, in the main cell, 24 runs: 53 to 307 s each on 8 vCPUs (AMD EPYC, Intel Xeon).", "HSE06 band edges, in the primitive cell (12 atoms): 13 s on 32 vCPUs (AMD EPYC).", "r²SCAN band edges, in the primitive cell, 2 runs (12 atoms): 6 to 14 s each on 32 vCPUs (AMD EPYC).", "HSE06 relaxation, in the main cell, 22 runs: 6 to 46 s each on one H100.", "r²SCAN relaxation, in the large cell, 3 runs: 5 to 6 s each on one H100.", "PBE0 relaxation, in the main cell, 5 runs: 6 to 18 s each on one H100.", "PBE0 band edges, in the primitive cell (12 atoms): 22 s on 32 vCPUs (AMD EPYC)."]}